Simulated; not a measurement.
{"formula": "CaMn3V4O12", "space_group": "C2/m", "property": "core-level shift in X-ray photoemission", "of": {"line": "O 1s", "reference": "IrO₂, in space group 136"}, "method": {"name": "r²SCAN without a U or spin–orbit coupling, with a core electron lifted to the Fermi level on one atom in a supercell of 80 atoms, and the valence electrons relaxed (ΔSCF). Our own script subtracts the reference crystal's result", "program": "VASP 6.6.1", "known_error": "Our only tests on magnets were ten lines of Fe, Co, Ni, NiO, Co₃Sn₂S₂, CuBi₂O₄ and VN (to which r²SCAN gives moments), of which divalent Cu's lay 1.5 eV below the measured one, and the others from 0.7 below to 0.4 above, while in ionic oxides without moments most lines were about 1 eV too high."}, "notes": ["The spins were started in the crystal's ferromagnetic order, but without its U. The reference, IrO₂, is calculated with no moments allowed, so any shift includes what the moments themselves do.", "The sites of O are numbered as the structure lists them, and a value without a site is the mean over its atoms.", "A positive shift is a higher binding energy than the reference's. The initial-state part is from the level's depth in the ground state, and the screening part is positive where the hole is screened less well than in the reference. Satellites, vibrations and surfaces are left out.", "The level's depth is from the crystal's own cell, and the screening part from two runs of the supercell with the same settings, with the hole and without. There the hole's atom is a species of its own, and the others may have softer PAW files.", "The reference was calculated at its measured structure.", "The remaining notes are on the crystal's structure and ground state.", "r²SCAN+U can choose the wrong magnetic order, or give one to a crystal that really has none.", "With a U, an order of the d orbitals can distort a crystal far more than it really does."], "caution": "Some of these results are doubtful; see the notes after them.", "structure": {"cell": {"a": 10.417, "b": 7.455, "c": 7.36, "beta": 134.71}, "sites": [["Ca", "2a", 0, 0, 0], ["Mn", "2b", 0, 0.5, 0], ["Mn", "2c", 0, 0, 0.5], ["Mn", "2d", 0, 0.5, 0.5], ["V", "4e", 0.25, 0.25, 0], ["V", "4f", 0.25, 0.25, 0.5], ["O", "4i", 0.3083, 0, 0.129], ["O", "4i", 0.3106, 0, 0.4937], ["O", "8j", 0.0026, 0.1786, 0.3067], ["O", "8j", 0.1824, 0.3032, 0.1745]], "relaxed_in": "r²SCAN+U (U = 1.7 eV on Mn and 1 eV on V)", "starting_structure": "a calculated one from the Materials Project"}, "values": {"binding_energy_from_the_fermi_level_eV": 529.64, "binding_energy_shift_eV": -0.36, "initial_state_part_eV": -0.72, "screening_part_eV": 0.36, "binding_energy_from_the_fermi_level_by_site_eV": {"O1": 529.58, "O2": 529.69, "O3": 529.65, "O4": 529.65}, "binding_energy_shift_by_site_eV": {"O1": -0.42, "O2": -0.31, "O3": -0.35, "O4": -0.35}, "initial_state_part_by_site_eV": {"O1": -0.82, "O2": -0.76, "O3": -0.71, "O4": -0.65}, "screening_part_by_site_eV": {"O1": 0.4, "O2": 0.45, "O3": 0.36, "O4": 0.3}, "counted_from": "the Fermi level", "reference_counted_from": "the Fermi level"}, "ground_state": {"method": "r²SCAN+U", "program": "our DFT code", "energy_above_hull_meV_per_atom": 25, "magnetic_order": "ferromagnetic", "kind_of_order_is_decided_in_this_method": false}, "notes_on_the_results": {"notes": ["A magnetic oxide or halide that has no gap here may be a false metal, whose orbitals can rearrange throughout the supercell once the hole lowers the symmetry, and so make the hole too cheap. A cell of 40 atoms gives the same cost within 0.1 eV, which shows no sign of such a rearrangement. It doesn't tell whether the real crystal has a gap.", "The remaining notes are on the crystal's structure and ground state.", "The crystal's relaxation began in space group Im-3 with 20 atoms in the primitive cell, and didn't keep that symmetry.", "The crystal comes out as a metal with its U, which suits insulators: a U favours moments, and an order of charges or orbitals that would open a gap can be missed."]}, "run_times": {"this_property": ["VASP, r²SCAN ground state with its core levels, 2 runs: 61 s (6 atoms, 1,408 k-points) and 37 min (20 atoms, 500 k-points, spin-polarised) on 16 vCPUs (AMD EPYC).", "VASP, r²SCAN ΔSCF core-level binding energy from a ground state and a core-hole run, 9 runs: from 15 min (48 atoms, 75 k-points) to 2.6 h (80 atoms, 3×3×3 k-mesh, spin-polarised) on 16 vCPUs, summing to 7.8 h.", "Together these used 135 vCPU-hours.", "Its runs, timed or not, include those on its reference."]}}